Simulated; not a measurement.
{"formula": "CoP2", "space_group": "P2_1/c", "property": "orbital make-up of the electronic states", "method": {"name": "r²SCAN, with Löwdin's projections of the states", "program": "our DFT code", "known_error": "In our tests on 61 crystals, our DFT code and VASP agreed within 0.05 eV on a centre and 1 point on a share nine times in ten, but another choice of orbitals often changes a share by 10 to 60% of itself, and typically moves a centre by 0.1 eV, or by 0.3 for an early metal's d and 0.7 for a metal's p."}, "notes": ["Our DFT code projects the states on free atoms' orbitals, made orthogonal by Löwdin's method, and our own script averages over energy, so counts and shares are approximate.", "A shell's centre is the mean energy of the middle 80% of its filled states, over all its element's atoms, and its marks are the means around their 10% and 90% points. Its count includes its share of the bonds, so a formally empty shell has one too.", "Energies are from the valence-band top, and states are counted down to −12 eV, or −17 for P 3p. A shell may have gaps between its marks, so its centre is a mean and needn't be a level. Weight in a distant band can pull a mark far out, and the centre too.", "The shares of the highest filled and the lowest empty state are means over any states that are degenerate with them. Those within 0.3 eV can differ, since a flatter band nearby can outweigh that state.", "The rest of the states lies in shells that aren't named, such as most elements' outer s, or in no orbital, as between the atoms. Most metals' empty p shells aren't projected on, so their neighbours' counts and shares take in part of that weight."], "caution": "The crystal's structure or ground state is in some doubt; see the notes after the results.", "values": {"filled_shells": {"Co 3d": {"electrons_per_atom": 7.9, "centre_eV": -2.33, "lower_mark_eV": -4.7, "upper_mark_eV": -1.0}, "P 3p": {"electrons_per_atom": 3.4, "centre_eV": -4.07, "lower_mark_eV": -8.9, "upper_mark_eV": -1.1}}, "shares_within_0.3_eV_of_the_valence_band_top_percent": {"P 3p": 58, "Co 3d": 32, "the rest": 10}, "shares_within_0.3_eV_of_the_conduction_band_bottom_percent": {"Co 3d": 56, "P 3p": 37, "the rest": 7}, "shares_of_the_highest_filled_state_percent": {"P 3p": 59, "Co 3d": 28, "the rest": 13}, "shares_of_the_lowest_empty_state_percent": {"Co 3d": 59, "P 3p": 34, "the rest": 7}}, "structure": {"cell": {"a": 5.519, "b": 5.523, "c": 5.586, "beta": 114.34}, "sites": [["Co", "4e", 0.2279, 0.0018, 0.2122], ["P", "4e", 0.1605, 0.128, 0.8186], ["P", "4e", 0.3424, 0.6262, 0.1327]], "relaxed_in": "r²SCAN", "starting_structure": "a measured one from the Crystallography Open Database"}, "ground_state": {"method": "r²SCAN", "program": "our DFT code", "energy_above_hull_meV_per_atom": 0, "magnetic_order": "none"}, "notes_on_the_results": {"notes": ["The remaining notes are on the crystal's structure and ground state.", "Learned potentials relaxed some other structures of this formula and put them higher, and DFT didn't calculate them, so one may still be lower.", "At its size, the gap in r²SCAN is typically 20 to 40% too narrow, by our tests, and can be under half the real one."]}, "run_times": {"this_property": ["Our DFT code, r²SCAN single point with density of states (12 atoms, 6×6×6 k-mesh, 1,210-point k-mesh for the density of states): 35 s on 16 vCPUs (AMD EPYC)."]}}